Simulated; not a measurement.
{"formula": "NiPdCuGa", "space_group": "F-43m", "property": "relaxed structure and formation energy", "method": {"name": "r²SCAN", "program": "dft", "known_error": "On alloys and other crystals with few anions or none in our tests, it missed measured formation enthalpies by 0.05 eV per atom and volumes by 1.5% on average. Its competing phases and elements may have used any of our builds. Put on one zero, their energies agreed within 0.13 meV per atom in nine of ten, but about one magnetic run in fifty ended in another state."}, "notes": ["A learned potential took the relaxation's first steps, and DFT finished it. No distortion of lower symmetry was looked for, except any that an order of spins or orbitals brings, so the crystal may be unstable against one.", "The hull is built from a list of measured and predicted phases of these elements, in the same method. Most of those were relaxed by a learned potential and then loosely by DFT, which in a few left the potential's cell as it was.", "In our tests the cohesive energies of 22 transition metals missed by 0.4 eV per atom on average, and a compound carries its elements' errors in proportion.", "The states at the Fermi level are averaged over about 0.1 eV.", "Our list of phases has no other structure of this formula, so none was compared."], "values": {"formation_energy_eV_per_atom": -0.312, "energy_above_hull_meV_per_atom": 66, "cohesive_energy_eV_per_atom": 4.18, "band_gap_eV": 0.0, "states_at_fermi_level_per_eV_per_atom": 0.51, "unenhanced_sommerfeld_coefficient_mJ_per_K2_per_mol_of_atoms": 1.21, "density_g_per_cm3": 9.83, "volume_Å3_per_atom": 12.6, "magnetic_order": "none", "dimensions_of_bonding": 3, "is_polar": false, "nearest_neighbours_Å": {"Ni–Cu": 2.54, "Ni–Ga": 2.54, "Pd–Cu": 2.54}, "neighbours": {"Ni": "4 Cu at 2.54 Å, 4 Ga at 2.54 Å and 6 Pd at 2.93 Å", "Pd": "4 Cu at 2.54 Å, 4 Ga at 2.54 Å and 6 Ni at 2.93 Å", "Cu": "4 Pd at 2.54 Å, 4 Ni at 2.54 Å and 6 Ga at 2.93 Å", "Ga": "4 Ni at 2.54 Å, 4 Pd at 2.54 Å and 6 Cu at 2.93 Å"}, "lowest_mixture_of_other_formulas": [{"formula": "Ni2CuGa", "space_group": "I4/mmm", "share_of_atoms": 0.5, "formation_energy_eV_per_atom": -0.26, "structure_is_from": "our own calculations"}, {"formula": "Pd2CuGa", "space_group": "I4/mmm", "share_of_atoms": 0.5, "formation_energy_eV_per_atom": -0.495, "structure_is_from": "OQMD"}], "energy_above_that_mixture_meV_per_atom": 66}, "structure": {"cell": {"a": 5.864}, "sites": [["Ni", "4a", 0, 0, 0], ["Pd", "4b", 0.5, 0.5, 0.5], ["Cu", "4c", 0.25, 0.25, 0.25], ["Ga", "4d", 0.75, 0.75, 0.75]], "relaxed_in": "r²SCAN", "before_relaxation": {"source": "a calculated one from the Alexandria database", "space_group": "F-43m", "cell": {"a": 5.942}, "sites": [["Ni", "4a", 0, 0, 0], ["Pd", "4b", 0.5, 0.5, 0.5], ["Cu", "4c", 0.25, 0.25, 0.25], ["Ga", "4d", 0.75, 0.75, 0.75]]}}, "notes_on_the_results": {"notes": ["The formation energy is relative to ferromagnetic fcc Ni, fcc Pd (ferromagnetic in r²SCAN, unlike the real metal; the moments lower that metal by about 10 meV per Pd atom), fcc Cu and α-Ga.", "No lower state came from starting with parallel or opposed spins."]}, "run_times": {"relaxation_and_ground_state": ["The learned potential PET-OMat, first guess at the structure, which DFT may not use (4 atoms): 8 s on 4 vCPUs (Intel Xeon).", "r²SCAN single point, 8 runs: from 5 s (4 atoms, 9×9×9 k-mesh, light settings) to 33 s (8 atoms, 432 k-points, spin-polarised, light settings) on 4 vCPUs (Intel Xeon), summing to 1.9 min.", "r²SCAN relaxation, 2 runs (4 atoms): 13 s (9×9×9 k-mesh, 5 steps) and 25 s (16×16×16 k-mesh, 4 steps) on 4 vCPUs (Intel Xeon).", "r²SCAN single point with band energies (4 atoms, 1,024 k-points, bands at 145 k-points): 15 s on 4 vCPUs (Intel Xeon).", "Together these used 12 vCPU-minutes."]}}